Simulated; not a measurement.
{"series": "Core levels after adsorption of trimethylsilyl compounds, Me3SiX, on bare InP(110)", "what_changes": "the group X", "about": "These values are gathered from the members' own records, and the series may have further members that aren't given here. A pair of members is compared in the methods that have both. The methods disagree on it if two put it in opposite orders, each by more than any stated margin, and it's otherwise too close to tell if one is within that margin. Signs are counted likewise. A percentage is null where the mean size is within the margin. Agreement between methods doesn't show that they're right.", "quantities": [{"quantity": "Si 2p3/2 binding energy from the clean face's vacuum level, in eV", "methods_and_checks": ["Plane-wave PAW DFT in VASP 6.6.1, as the difference of total energies with and without a core hole, corrected on a surface for the hole's periodic images. Each functional takes the same structure, which r²SCAN+rVV10 in our DFT code relaxed, mostly from a learned potential's proposal. Each element's binding energies are tied to one measured line, so the functionals' agreement on their size shows little, and it's their changes between members that test them. The runs have a frozen core, and on our test molecules r²SCAN's 2p shifts of Al, Si, P and S were on average 6 to 7% larger than all-electron PySCF's, by up to 0.6 eV, and some metals' were off by as large a share or more. A small shift whose initial- and final-state parts nearly cancel can be off by a larger one. A member with unlike atoms of an element gives the sort that its note names. Unless the quantity names an element, that atom can be of another element from one member to the next, as the one that binds comes first. Outside metals each face has its own zero, its vacuum level, so a change of binding energy between faces includes that of their potentials, and spectra wouldn't show it as it stands. Members can differ in their site and coverage, and their own records have the known errors."], "members": [{"member": "SiMe3Cl", "note": "2p3/2 of Si in SiMe3Cl, bonded to 3 C and Cl; its sort is unchecked against measurements", "r²SCAN": 106.64, "HSE06": 106.66, "PBEsol": 106.54}, {"member": "SiMe3(NMe2)", "note": "2p3/2 of Si in SiMe3(NMe2), bonded to N and 3 C; its sort is unchecked against measurements", "r²SCAN": 106.08, "HSE06": 106.08, "PBEsol": 106.03}, {"member": "SiMe3(NHSiMe3)", "note": "2p3/2 of Si in SiMe3(NHSiMe3), bonded to N and 3 C; its sort is unchecked against measurements", "r²SCAN": 106.1, "HSE06": 106.08, "PBEsol": 106.01}], "agreement": {"margin": 0.1, "all methods": {"on_each_member's_sign": {"agree": 3, "disagree": 0}, "on_each_pair's_order": {"agree": 2, "disagree": 0, "too_close_to_tell": 1}}, "HSE06 against r²SCAN": {"on_each_member's_sign": {"agree": 3, "disagree": 0}, "on_each_pair's_order": {"agree": 2, "disagree": 0, "too_close_to_tell": 1}, "mean_difference": 0.0, "mean_absolute_difference_as_percent_of_the_mean_size": 0.0, "mean_absolute_difference_in_changes_between_members_as_percent_of_their_mean_size": 7.1}, "PBEsol against r²SCAN": {"on_each_member's_sign": {"agree": 3, "disagree": 0}, "on_each_pair's_order": {"agree": 2, "disagree": 0, "too_close_to_tell": 1}, "mean_difference": -0.08, "mean_absolute_difference_as_percent_of_the_mean_size": 0.1, "mean_absolute_difference_in_changes_between_members_as_percent_of_their_mean_size": 8.9}}}, {"quantity": "shift of the named atom's line from the free molecule's, in eV", "methods_and_checks": ["Plane-wave PAW DFT in VASP 6.6.1, as the difference of total energies with and without a core hole, corrected on a surface for the hole's periodic images. Each functional takes the same structure, which r²SCAN+rVV10 in our DFT code relaxed, mostly from a learned potential's proposal. Each element's binding energies are tied to one measured line, so the functionals' agreement on their size shows little, and it's their changes between members that test them. The runs have a frozen core, and on our test molecules r²SCAN's 2p shifts of Al, Si, P and S were on average 6 to 7% larger than all-electron PySCF's, by up to 0.6 eV, and some metals' were off by as large a share or more. A small shift whose initial- and final-state parts nearly cancel can be off by a larger one. A member with unlike atoms of an element gives the sort that its note names. Unless the quantity names an element, that atom can be of another element from one member to the next, as the one that binds comes first. Outside metals each face has its own zero, its vacuum level, so a change of binding energy between faces includes that of their potentials, and spectra wouldn't show it as it stands. Members can differ in their site and coverage, and their own records have the known errors."], "members": [{"member": "SiMe3Cl", "note": "2p3/2 of Si in SiMe3Cl, bonded to 3 C and Cl; counted from free SiMe3Cl's Si bonded to 3 C and Cl; its sort is unchecked against measurements", "r²SCAN": -0.28, "HSE06": -0.29, "PBEsol": -0.36}, {"member": "SiMe3(NMe2)", "note": "2p3/2 of Si in SiMe3(NMe2), bonded to N and 3 C; counted from free SiMe3(NMe2)'s Si bonded to N and 3 C; its sort is unchecked against measurements", "r²SCAN": 0.22, "HSE06": 0.2, "PBEsol": 0.17}, {"member": "SiMe3(NHSiMe3)", "note": "2p3/2 of Si in SiMe3(NHSiMe3), bonded to N and 3 C; counted from free SiMe3(NHSiMe3)'s Si bonded to N and 3 C; its sort is unchecked against measurements", "r²SCAN": 0.2, "HSE06": 0.17, "PBEsol": 0.13}], "agreement": {"margin": 0.1, "all methods": {"on_each_member's_sign": {"agree": 3, "disagree": 0}, "on_each_pair's_order": {"agree": 2, "disagree": 0, "too_close_to_tell": 1}}, "HSE06 against r²SCAN": {"on_each_member's_sign": {"agree": 3, "disagree": 0}, "on_each_pair's_order": {"agree": 2, "disagree": 0, "too_close_to_tell": 1}, "mean_difference": -0.02, "mean_absolute_difference_as_percent_of_the_mean_size": 8.6, "mean_absolute_difference_in_changes_between_members_as_percent_of_their_mean_size": 4.0}, "PBEsol against r²SCAN": {"on_each_member's_sign": {"agree": 3, "disagree": 0}, "on_each_pair's_order": {"agree": 2, "disagree": 0, "too_close_to_tell": 1}, "mean_difference": -0.0667, "mean_absolute_difference_as_percent_of_the_mean_size": 28.6, "mean_absolute_difference_in_changes_between_members_as_percent_of_their_mean_size": 6.0}}}, {"quantity": "C 1s binding energy from the clean face's vacuum level, in eV", "methods_and_checks": ["Plane-wave PAW DFT in VASP 6.6.1, as the difference of total energies with and without a core hole, corrected on a surface for the hole's periodic images. Each functional takes the same structure, which r²SCAN+rVV10 in our DFT code relaxed, mostly from a learned potential's proposal. Each element's binding energies are tied to one measured line, so the functionals' agreement on their size shows little, and it's their changes between members that test them. The runs have a frozen core, and on our test molecules r²SCAN's 2p shifts of Al, Si, P and S were on average 6 to 7% larger than all-electron PySCF's, by up to 0.6 eV, and some metals' were off by as large a share or more. A small shift whose initial- and final-state parts nearly cancel can be off by a larger one. A member with unlike atoms of an element gives the sort that its note names. Unless the quantity names an element, that atom can be of another element from one member to the next, as the one that binds comes first. Outside metals each face has its own zero, its vacuum level, so a change of binding energy between faces includes that of their potentials, and spectra wouldn't show it as it stands. Members can differ in their site and coverage, and their own records have the known errors."], "members": [{"member": "SiMe3Cl", "note": "1s of C in SiMe3Cl, bonded to 3 H and Si; its sort is unchecked against measurements", "r²SCAN": 289.88, "HSE06": 289.89, "PBEsol": 289.87}, {"member": "SiMe3(NMe2)", "note": "1s of C in SiMe3(NMe2), bonded to 3 H and N; its sort is unchecked against measurements", "r²SCAN": 290.56, "HSE06": 290.55, "PBEsol": 290.47}, {"member": "SiMe3(NHSiMe3)", "note": "1s of C in SiMe3(NHSiMe3), bonded to 3 H and Si; its sort is unchecked against measurements", "r²SCAN": 289.64, "HSE06": 289.62, "PBEsol": 289.62}], "agreement": {"margin": 0.1, "all methods": {"on_each_member's_sign": {"agree": 3, "disagree": 0}, "on_each_pair's_order": {"agree": 3, "disagree": 0}}, "HSE06 against r²SCAN": {"on_each_member's_sign": {"agree": 3, "disagree": 0}, "on_each_pair's_order": {"agree": 3, "disagree": 0}, "mean_difference": -0.00667, "mean_absolute_difference_as_percent_of_the_mean_size": 0.0, "mean_absolute_difference_in_changes_between_members_as_percent_of_their_mean_size": 3.3}, "PBEsol against r²SCAN": {"on_each_member's_sign": {"agree": 3, "disagree": 0}, "on_each_pair's_order": {"agree": 3, "disagree": 0}, "mean_difference": -0.04, "mean_absolute_difference_as_percent_of_the_mean_size": 0.0, "mean_absolute_difference_in_changes_between_members_as_percent_of_their_mean_size": 8.7}}}, {"quantity": "shift from the substrate's own line, of a surface atom that the species has changed, in eV", "methods_and_checks": ["Plane-wave PAW DFT in VASP 6.6.1, as the difference of total energies with and without a core hole, corrected on a surface for the hole's periodic images. Each functional takes the same structure, which r²SCAN+rVV10 in our DFT code relaxed, mostly from a learned potential's proposal. Each element's binding energies are tied to one measured line, so the functionals' agreement on their size shows little, and it's their changes between members that test them. The runs have a frozen core, and on our test molecules r²SCAN's 2p shifts of Al, Si, P and S were on average 6 to 7% larger than all-electron PySCF's, by up to 0.6 eV, and some metals' were off by as large a share or more. A small shift whose initial- and final-state parts nearly cancel can be off by a larger one. A member with unlike atoms of an element gives the sort that its note names. Unless the quantity names an element, that atom can be of another element from one member to the next, as the one that binds comes first. Outside metals each face has its own zero, its vacuum level, so a change of binding energy between faces includes that of their potentials, and spectra wouldn't show it as it stands. Members can differ in their site and coverage, and their own records have the known errors."], "members": [{"member": "SiMe3Cl", "note": "3d5/2 of surface In bonded to 3 P, and to Cl of the species; its sort is unchecked against measurements", "r²SCAN": 0.25, "HSE06": 0.26, "PBEsol": 0.21}, {"member": "SiMe3(NMe2)", "note": "3d5/2 of surface In bonded to 3 P, and to N of the species; its sort is unchecked against measurements", "r²SCAN": 0.06, "HSE06": 0.07, "PBEsol": 0.04}, {"member": "SiMe3(NHSiMe3)", "note": "3d5/2 of surface In bonded to 3 P, and to N of the species; its sort is unchecked against measurements", "r²SCAN": 0.14, "HSE06": 0.16, "PBEsol": 0.11}], "agreement": {"margin": 0.1, "all methods": {"on_each_member's_sign": {"agree": 2, "disagree": 0, "too_close_to_tell": 1}, "on_each_pair's_order": {"agree": 1, "disagree": 0, "too_close_to_tell": 2}}, "HSE06 against r²SCAN": {"on_each_member's_sign": {"agree": 2, "disagree": 0, "too_close_to_tell": 1}, "on_each_pair's_order": {"agree": 1, "disagree": 0, "too_close_to_tell": 2}, "mean_difference": 0.0133, "mean_absolute_difference_as_percent_of_the_mean_size": 8.9, "mean_absolute_difference_in_changes_between_members_as_percent_of_their_mean_size": 5.3}, "PBEsol against r²SCAN": {"on_each_member's_sign": {"agree": 2, "disagree": 0, "too_close_to_tell": 1}, "on_each_pair's_order": {"agree": 1, "disagree": 0, "too_close_to_tell": 2}, "mean_difference": -0.03, "mean_absolute_difference_as_percent_of_the_mean_size": 20.0, "mean_absolute_difference_in_changes_between_members_as_percent_of_their_mean_size": 10.5}}}, {"quantity": "N 1s binding energy from the clean face's vacuum level, in eV", "methods_and_checks": ["Plane-wave PAW DFT in VASP 6.6.1, as the difference of total energies with and without a core hole, corrected on a surface for the hole's periodic images. Each functional takes the same structure, which r²SCAN+rVV10 in our DFT code relaxed, mostly from a learned potential's proposal. Each element's binding energies are tied to one measured line, so the functionals' agreement on their size shows little, and it's their changes between members that test them. The runs have a frozen core, and on our test molecules r²SCAN's 2p shifts of Al, Si, P and S were on average 6 to 7% larger than all-electron PySCF's, by up to 0.6 eV, and some metals' were off by as large a share or more. A small shift whose initial- and final-state parts nearly cancel can be off by a larger one. A member with unlike atoms of an element gives the sort that its note names. Unless the quantity names an element, that atom can be of another element from one member to the next, as the one that binds comes first. Outside metals each face has its own zero, its vacuum level, so a change of binding energy between faces includes that of their potentials, and spectra wouldn't show it as it stands. Members can differ in their site and coverage, and their own records have the known errors."], "members": [{"member": "SiMe3(NMe2)", "note": "1s of N in SiMe3(NMe2), bonded to 2 C and Si, and to In of the surface; its sort is unchecked against measurements", "r²SCAN": 404.17, "HSE06": 404.21, "PBEsol": 404.27}, {"member": "SiMe3(NHSiMe3)", "note": "1s of N in SiMe3(NHSiMe3), bonded to H and 2 Si, and to In of the surface; its sort is unchecked against measurements", "r²SCAN": 403.51, "HSE06": 403.53, "PBEsol": 403.5}], "agreement": {"margin": 0.1, "all methods": {"on_each_member's_sign": {"agree": 2, "disagree": 0}, "on_each_pair's_order": {"agree": 1, "disagree": 0}}, "HSE06 against r²SCAN": {"on_each_member's_sign": {"agree": 2, "disagree": 0}, "on_each_pair's_order": {"agree": 1, "disagree": 0}, "mean_difference": 0.03, "mean_absolute_difference_as_percent_of_the_mean_size": 0.0, "mean_absolute_difference_in_changes_between_members_as_percent_of_their_mean_size": 3.0}, "PBEsol against r²SCAN": {"on_each_member's_sign": {"agree": 2, "disagree": 0}, "on_each_pair's_order": {"agree": 1, "disagree": 0}, "mean_difference": 0.045, "mean_absolute_difference_as_percent_of_the_mean_size": 0.0, "mean_absolute_difference_in_changes_between_members_as_percent_of_their_mean_size": 16.7}}}]}